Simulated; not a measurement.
{"formula": "RbH2PO4", "space_group": "I-42d", "property": "orbital make-up of the electronic states", "method": {"name": "r²SCAN, with Löwdin's projections of the states", "program": "our DFT code", "known_error": "In our tests on 61 crystals, our DFT code and VASP agreed within 0.05 eV on a centre and 1 point on a share nine times in ten, but another choice of orbitals often changes a share by 10 to 60% of itself, and typically moves a centre by 0.1 eV, or by 0.3 for an early metal's d and 0.7 for a metal's p."}, "notes": ["Our DFT code projects the states on free atoms' orbitals, made orthogonal by Löwdin's method, and our own script averages over energy, so counts and shares are approximate.", "A shell's centre is the mean energy of the middle 80% of its filled states, over all its element's atoms, and its marks are the means around their 10% and 90% points. Its count includes its share of the bonds, so a formally empty shell has one too.", "What a shell has below the lowest energy that is counted, as in the 2s bands of N, O and F, is left out, so its count can be short.", "Energies are from the valence-band top, and states are counted down to −12 eV, or −17 for Rb 4p. A shell may have gaps between its marks, so its centre is a mean and needn't be a level. Weight in a distant band can pull a mark far out, and the centre too.", "The shares of the highest filled and the lowest empty state are means over any states that are degenerate with them. Those within 0.3 eV can differ, since a flatter band nearby can outweigh that state.", "These states are calculated without spin–orbit coupling, which would split Rb 4p.", "The remaining notes are on the crystal's structure and ground state.", "A real form can lie above another if it is made at high pressure or temperature. DFT can also misrank two forms, as r²SCAN puts rutile above anatase, and hcp Co above bcc.", "The gap in r²SCAN is typically 20 to 30% too narrow, by our tests."], "caution": "Some of these results are doubtful; see the notes after them.", "values": {"filled_shells": {"Rb 4p": {"electrons_per_atom": 6.0, "centre_eV": -7.95, "lower_mark_eV": -8.1, "upper_mark_eV": -7.7}, "H 1s": {"electrons_per_atom": 0.4, "centre_eV": -7.14, "lower_mark_eV": -8.8, "upper_mark_eV": -3.8}, "P 3p": {"electrons_per_atom": 1.1, "centre_eV": -4.7, "lower_mark_eV": -7.2, "upper_mark_eV": -2.4}, "O 2p": {"electrons_per_atom": 5.1, "centre_eV": -2.38, "lower_mark_eV": -6.8, "upper_mark_eV": -0.2}}, "shares_within_0.3_eV_of_the_valence_band_top_percent": {"O 2p": 98, "the rest": 1}, "shares_within_0.3_eV_of_the_conduction_band_bottom_percent": {"H 1s": 4, "O 2p": 2, "the rest": 94}, "shares_of_the_highest_filled_state_percent": {"O 2p": 99, "the rest": 1}, "shares_of_the_lowest_empty_state_percent": {"H 1s": 3, "O 2p": 1, "the rest": 96}}, "structure": {"cell": {"a": 7.565, "c": 7.265}, "sites": [["Rb", "4a", 0, 0, 0], ["H", "8d", 0.3639, 0.25, 0.125], ["P", "4b", 0, 0, 0.5], ["O", "16e", 0.0916, 0.6406, 0.8711]], "relaxed_in": "r²SCAN", "starting_structure": "a calculated one from the Materials Project"}, "ground_state": {"method": "r²SCAN", "program": "our DFT code", "energy_above_hull_meV_per_atom": 10, "magnetic_order": "none"}, "notes_on_the_results": {"notes": ["The highest energy at which Rb 4p holds most of the states is −7.72 eV, with no empty range between that and the next filled states.", "The rest of the states lies in shells that aren't named, such as most elements' outer s, or in no orbital, as between the atoms. At the conduction-band bottom it is so large that the named shells are a poor description. Most metals' empty p shells aren't projected on, so their neighbours' counts and shares take in part of that weight.", "The remaining notes are on the crystal's structure and ground state.", "The crystal lies 10 meV per atom above another structure of this formula, one from the Materials Project in space group Fdd2."]}, "run_times": {"this_property": ["Our DFT code, r²SCAN single point with density of states (16 atoms, 5×5×5 k-mesh, 11×11×11 k-mesh for the density of states): 21 s on 16 vCPUs (AMD EPYC)."]}}